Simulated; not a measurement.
{"formula": "La2Co3", "space_group": "Cmce", "property": "a calculation that gave no result", "of": {"calculation": "a slab", "settings": {"faces": 3, "most_electrons": 2100, "hybrid_electrons": 1200, "states": true, "thickness": 12, "hybrid": false}, "face": "(0 2 1)", "cut": "1 of 2"}, "method": {"name": "a slab, for the crystal as relaxed in r²SCAN", "program": "dft"}, "notes": ["Those differ slightly, which adds to the error of any difference between the runs, and can by itself fail a check.", "The remaining notes are on the crystal's structure and ground state.", "r²SCAN puts the magnetic metals Cr, Fe and Co too low in energy beside many of their compounds, so one that has been made can seem unstable, most of all where that element is among its competing phases.", "r²SCAN can give a metal moments that are too large, or that the real one lacks, and can choose the wrong order."], "structure": {"cell": {"a": 4.804, "b": 10.465, "c": 7.947}, "sites": [["La", "8f", 0, 0.1569, 0.4118], ["Co", "4a", 0, 0, 0], ["Co", "8e", 0.25, 0.4317, 0.25]], "relaxed_in": "r²SCAN", "starting_structure": "a measured one from the Crystallography Open Database"}, "ground_state": {"method": "r²SCAN", "program": "dft", "energy_above_hull_meV_per_atom": 37, "magnetic_order": "antiferromagnetic"}, "notes_on_the_results": {"notes": ["The slab of (0 2 1) gave no values. A run needed more time or memory than it was given."]}, "run_times": {"this_calculation": ["The learned potential PET-OMat, first guess at the structure, which DFT may not use (20 atoms): 9 s on 4 vCPUs (Intel Xeon).", "The learned potential PET-OMat, screening and relaxations of candidate slabs, 3 runs (at most 96 atoms): from 68 s (1 face) to 4.2 min (11 faces) on 16 vCPUs (AMD EPYC), summing to 9.2 min.", "r²SCAN relaxation in a fixed cell, 2 runs (spin-polarised, cell with vacuum): 94 s (20 atoms, 40 k-points, 5 steps) and 10 min (40 atoms, 32 k-points, 8 steps) on 16 vCPUs (AMD EPYC).", "r²SCAN single point, 3 runs (20 atoms, spin-polarised): from 72 s (84 k-points, cell with vacuum) to 1.8 min (588 k-points) on 16 vCPUs (AMD EPYC), summing to 4.6 min.", "r²SCAN single point (40 atoms, 72 k-points, spin-polarised, cell with vacuum): 74 min on 16 vCPUs (AMD EPYC).", "r²SCAN relaxation in a fixed cell, unfinished, 2 runs (60 atoms, 16 k-points, spin-polarised, cell with vacuum): 5.0 h each on 16 vCPUs (AMD EPYC).", "Together these used 186 vCPU-hours."]}}